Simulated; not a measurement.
{"formula": "HfZr3Bi2", "space_group": "Cmmm", "property": "plasma frequency and Fermi velocity", "method": {"name": "r²SCAN", "program": "The DFT code and BoltzTraP2 26.3.1", "known_error": "In our tests on 28 metals, its plasma frequencies missed the measured ones by 13% in the median and were mostly too high, most of all in the magnets Fe and FeSn, at 1.7 and 2.6 times the measured."}, "notes": ["BoltzTraP2 interpolated the bands from 1680 irreducible k-points. The sums over the Fermi surface are at 300 K, without spin–orbit coupling. The plasma frequency is Drude's, unscreened. All electrons are taken to have one mean free path λ, which isn't calculated. Correlations that make electrons heavier are left out."], "values": {"plasma_frequency_eV": 3.1, "rms_fermi_velocity_1e5_m_per_s": 3.56, "resistivity_times_mean_free_path_1e-16_ohm_m2": 19.4, "lowest_plasma_frequency_eV": 2.55, "highest_plasma_frequency_eV": 3.36, "resistivity_times_mean_free_path_along_best_axis_1e-16_ohm_m2": 16.8, "resistivity_times_mean_free_path_along_worst_axis_1e-16_ohm_m2": 27.6}, "structure": {"cell": {"a": 4.82, "b": 14.298, "c": 4.032}, "sites": [["Hf", "2a", 0, 0, 0], ["Zr", "2c", 0.5, 0, 0.5], ["Zr", "4j", 0, 0.1736, 0.5], ["Bi", "4i", 0, 0.3441, 0]], "relaxed_in": "r²SCAN", "starting_structure": "a calculated one from the Alexandria database"}, "ground_state": {"method": "r²SCAN", "program": "dft", "energy_above_hull_meV_per_atom": 84, "magnetic_order": "none"}, "notes_on_the_results": {"notes": ["The plasma frequency is 3.36 eV along a, 3.33 along b and 2.55 along c, with a root mean square of 3.10. On their own k-mesh, these sums have 0.67 states per eV and atom at the Fermi level.", "The resistivity times λ is 16.8 × 10⁻¹⁶ Ω m² along a, 16.9 along b and 27.6 along c, with a harmonic mean of 19.4."]}, "run_times": {"this_property": ["r²SCAN single point with band energies (6 atoms, 336 k-points, bands at 110 k-points): 17 s on 4 vCPUs (AMD EPYC).", "r²SCAN single point with band energies, 6 runs (6 atoms, 336 k-points): from 8 s (bands at 261 k-points) to 19 s (bands at 1,680 k-points) on 16 vCPUs (AMD EPYC), summing to 66 s.", "BoltzTraP2, band interpolation and Boltzmann transport, 4 runs (6 atoms, 5 bands): from 3 s (110 irreducible k-points) to 15 s (1,680 irreducible k-points) on 4 vCPUs, summing to 26 s.", "Together these used 20 vCPU-minutes."]}}